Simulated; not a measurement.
{"formula": "LaZnSn", "space_group": "P6_3/mmc", "property": "plasma frequency and Fermi velocity", "method": {"name": "r²SCAN", "program": "The DFT code and BoltzTraP2 26.3.1", "known_error": "In our tests on 28 metals, its plasma frequencies missed the measured ones by 13% in the median and were mostly too high, most of all in the magnets Fe and FeSn, at 1.7 and 2.6 times the measured."}, "notes": ["BoltzTraP2 interpolated the bands from 1694 irreducible k-points. The sums over the Fermi surface are at 300 K, without spin–orbit coupling. The plasma frequency is Drude's, unscreened. All electrons are taken to have one mean free path λ, which isn't calculated. Correlations that make electrons heavier are left out.", "The remaining notes are on the crystal's structure and ground state.", "A crystal with this formula and space group has been made, but this one began from another, predicted structure, and needn't have the same arrangement of atoms."], "values": {"plasma_frequency_eV": 3.38, "rms_fermi_velocity_1e5_m_per_s": 4.22, "resistivity_times_mean_free_path_1e-16_ohm_m2": 19.2, "lowest_plasma_frequency_eV": 2.83, "highest_plasma_frequency_eV": 3.63, "resistivity_times_mean_free_path_along_best_axis_1e-16_ohm_m2": 17.4, "resistivity_times_mean_free_path_along_worst_axis_1e-16_ohm_m2": 23.9}, "structure": {"cell": {"a": 4.504, "c": 9.016}, "sites": [["La", "2a", 0, 0, 0], ["Zn", "2c", "1/3", "2/3", 0.25], ["Sn", "2d", "1/3", "2/3", 0.75]], "relaxed_in": "r²SCAN", "starting_structure": "a calculated one from the Alexandria database"}, "ground_state": {"method": "r²SCAN", "program": "dft", "energy_above_hull_meV_per_atom": 45, "magnetic_order": "none"}, "notes_on_the_results": {"notes": ["The plasma frequency is 3.63 eV in the ab plane and 2.83 along c, with a root mean square of 3.38. On their own k-mesh, these sums have 0.65 states per eV and atom at the Fermi level.", "The resistivity times λ is 17.4 × 10⁻¹⁶ Ω m² in the ab plane and 23.9 along c, with a harmonic mean of 19.2.", "The remaining notes are on the crystal's structure and ground state.", "The crystal lies 45 meV per atom above another structure of this formula, one from the Materials Project in space group P6_3/mmc too but with its atoms arranged differently."]}, "run_times": {"this_property": ["r²SCAN single point with band energies, 2 runs (6 atoms, 405 k-points): 20 s (bands at 42 k-points) and 25 s (bands at 135 k-points) on 4 vCPUs (Intel Xeon).", "r²SCAN single point with band energies, 7 runs (6 atoms, 405 k-points): from 4 s (bands at 320 k-points) to 35 s (bands at 1,694 k-points) on 16 vCPUs, summing to 98 s.", "BoltzTraP2, band interpolation and Boltzmann transport, 5 runs (6 atoms, 4 bands): from 3 s (135 irreducible k-points) to 20 s (1,694 irreducible k-points) on 4 vCPUs (AMD EPYC), summing to 37 s.", "Together these used 32 vCPU-minutes."]}}